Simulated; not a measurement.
{"formula": "Tl4PbU3O12", "space_group": "Im-3m", "property": "effective masses", "method": {"name": "r²SCAN without spin–orbit coupling or phonons, as the bare bands' conductivity masses, averaged over each edge's carriers at 300 K", "program": "The DFT code and BoltzTraP2 26.3.1"}, "notes": ["The distance to the next band is the least at one k-point, among the states within 0.1 eV of the edge.", "The calculated cell is nearly 4 copies of a smaller one. That folds the bands, so the next band can be the same one, brought from another wavevector.", "In reality an actinide's 5f bands are much changed by spin–orbit coupling and by correlation, which are left out, so the figures for any edge that is made of them are only a rough guide.", "The remaining notes are on the crystal's structure and ground state.", "Where empty 5f levels set the gap, that in r²SCAN can be far narrower than a hybrid functional's, and we haven't tested it against measurement.", "With spin–orbit coupling a gap in r²SCAN is usually too narrow, so it needn't be nearer the real one than the gap without."], "caution": "Some of these results are doubtful; see the notes after them.", "structure": {"cell": {"a": 8.78}, "sites": [["Tl", "8c", 0.25, 0.25, 0.25], ["Pb", "2a", 0, 0, 0], ["U", "6b", 0, 0.5, 0.5], ["O", "12d", 0.25, 0, 0.5], ["O", "12e", 0.2807, 0, 0]], "relaxed_in": "r²SCAN", "starting_structure": "a calculated one from the Alexandria database"}, "values": {"electron_mass_mₑ": 7.7, "electron_density_of_states_mass_mₑ": 7.9, "effective_density_of_conduction_states_at_300_K_per_cm3": 5.6e+20, "distance_to_the_next_conduction_band_eV": 0.0, "hole_mass_mₑ": 4.3, "hole_density_of_states_mass_mₑ": 11, "effective_density_of_valence_states_at_300_K_per_cm3": 8.7e+20, "distance_to_the_next_valence_band_eV": 0.37}, "ground_state": {"method": "r²SCAN", "program": "dft", "energy_above_hull_meV_per_atom": 3, "magnetic_order": "none"}, "notes_on_the_results": {"notes": ["Two bands meet at the conduction bottom, to within 5 meV."], "on_the_method": {"known_error": "We have no test on bands as narrow as its electrons' and holes', whose masses depend strongly on the functional, and whose real carriers often hop as small polarons."}}, "run_times": {"this_property": ["r²SCAN single point with band energies (20 atoms, 3×3×3 k-mesh, bands at 16 k-points): 17 s on 4 vCPUs (Intel Xeon).", "r²SCAN single point with band energies, 4 runs (20 atoms, 3×3×3 k-mesh): from 16 s (bands at 96 k-points) to 44 s (bands at 320 k-points) on 16 vCPUs (Intel Xeon), summing to 1.8 min.", "BoltzTraP2, band interpolation and Boltzmann transport (20 atoms, 9 bands, 155 irreducible k-points): 5 s on 4 vCPUs (AMD EPYC).", "Together these used 30 vCPU-minutes."]}}